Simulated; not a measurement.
{"film": "NiAl", "face": "NiAl(100)", "precursor": "Ni(CH2CHCH2)2", "co_reactants": ["Al(CH3CH(CH2)CH3)3"], "abbreviations": {"CH3CH(CH2)CH3": "isobutyl, C4H9"}, "about": "A calculated cycle of thermal atomic layer deposition (ALD), in growth on one face of the film itself, so it says nothing of nucleation on another material. Its values are calculated, and use a measurement only where they say so. The precursor and the process may never have been tried, and volatility wasn't calculated. * marks an adsorbed species, (g) a gas and (s) a solid. Formulas show which atoms are joined, and no multiple bonds.", "caveat": "In rev-vdW-DF2's tests of this slab with Cl, CO and an adatom, a finer k-mesh than the energies' moved an energy of adsorption by up to 0.02 eV (1.4%), a wider cell (where the site was the same) by 0.007 eV (0.4%), and more held layers by 0.03 eV (1.9%), where the percentages are of those energies' mean size.", "series": ["Thermal ALD on NiAl(100) with Al(CH3CH(CH2)CH3)3, in which the metal's precursor changes", "Thermal ALD on NiAl(100) from Ni(CH2CHCH2)2, in which the co-reactant changes", "Thermal ALD from Ni(CH2CHCH2)2 and Al(CH3CH(CH2)CH3)3, in which the film or its face changes"], "conditions": "Ni(CH2CHCH2)2 at 10 Pa for 2 s, then Al(CH3CH(CH2)CH3)3 at 100 Pa for 10 s, each followed by 5 s in vacuum.", "method": {"slab": "The slab was cut from the crystal at rev-vdW-DF2's lattice (a = 2.881 Å), and is 8.6 Å thick, with its lowest 57% of atoms held and Al outermost. In rev-vdW-DF2 its surface energy is 26% above that of the lowest face that was tried, (110), at chemical potentials midway between those of the film's equilibria with its two neighbouring solids.", "dft": "Plane-wave PAW DFT in our DFT code. Each adsorbed fragment and each step was calculated alone on a slab about 11 to 14 Å wide. Learned potentials proposed poses and paths, and rev-vdW-DF2 gave the structures and the adsorbates' harmonic vibrations. r²SCAN+rVV10, optB88-vdW and RPBE are single points on those. optB88-vdW is close kin to rev-vdW-DF2, so their agreement shows little. RPBE has no dispersion, and can leave a molecule unbound on those structures, which acts as a false barrier to its landing, so its kinetics means little for bulky precursors.", "network": "The steps were listed by rule: the loss of each ligand, the scissions of small fragments, chosen transfers of H and of ligands, and the ways to volatile products. A step outside that list may be faster. A metal complex or silane that any of our cycles doses is taken only in the pose in which it lands, even where a step makes it on the face. Some have a form that is lower by 0.2 to about 2 eV, so such a step can be far too slow. A larger ligand breaks down only by the one or two routes that a rough search with the learned potential PET-MAD found easiest, and takes H in one order. That choice matters: for one Ru precursor, adding other cycles' carbon fragments cut the growth 7 to 600 times, and the precursor's own deposition thousands of times. The co-reactant by itself runs on all this cycle's steps, which depend on the precursor's ligands, so its own deposit, and whether growth counts as self-limited, can differ greatly between cycles on one face.", "rates": "Harmonic transition-state theory, on the adsorbates' own modes less a saddle's lowest, with those under 50 cm⁻¹ raised to that, and ideal gases with their full entropy. There's no tunnelling, and equivalent paths count once. Diffusion and a molecule's landing in its adsorbed state are assumed to have no barrier. An atom joins or leaves a solid, with no barrier, as a bare adatom. On a flat face a lone one usually lies well above the solid, so the last ligand may leave more easily at a real step or island. A metal atom can also do so with one of the face's O, as at a kink, and in a further run with one halogen. Either can give etching, which may or may not be real. Where DFT's layers of a compound film's own elements, or of Al or Zn, gather into islands, atoms also pass straight between those and the solids, which can speed etching as well as growth, though a step's values are a lone adatom's. Other atoms first have to leave theirs.", "simulation": "Our own mean-field rate equations, with 15 sites a nm² and nothing fitted to measurements, ran from the clean face for up to 100 cycles. Residues can go on building up for thousands, so even a growth that isn't marked as still changing may later fall, or stop. By-products never return, one with a metal, Si or B but no C or H leaves no faster than its vapour pressure in that functional allows (where it isn't also a reactant, and the calculated solids and 100 Pa of O2 can make it up; RPBE's is often many powers of ten above the others', and can give false etching), and the face keeps its structure. In a cycle, residues stay on top and block the face, and a solid that their chemical potentials favour is only noted. The precursor was also run by itself, on the steps that all its cycles on this face share, and once more with its metal's carbides, nitrides, oxides and phosphides free to grow and one atomic layer of the film within reach. Any carbon of its own can also become graphite, with no barrier, in a third such run, and in no other. In those three its own O, and its N except on a nitride, are crowded as its other fragments are. No other solid has a surface of its own, so the model can miss the growth of an oxide that ends a real window. The cycles ended sooner only where they repeated exactly, or were very slow to integrate. Any others are marked as still changing if their deposit varied by over 5% plus 0.005 atoms a nm² in the last 30, unless they swing. A swing's mean can depend on the time steps. The metal and each calculated compound of the film's two elements can grow, with no barrier to nucleation or to mixing, though a bare metal atom reaches a compound only through its pure solid, and one atomic layer of the earlier film can react in each cycle, or in the whole of a reactant's run by itself. Many windows rest on that depth. Bare foreign adatoms that are under 1e-20 a site name no solid, unless the face also holds islands of them, or bare carbon chains.", "crowding": "A fragment's binding weakens as in DFT's layers of it, or of one with the same two or more atoms other than H, and steeply beyond the densest, which a small cell can make too sharp for a large ligand. Any other, and NH3, is raised by the layer's spreading pressure times its van der Waals footprint, and if it's volatile by at most its binding. Any attraction in DFT's layers is left out, unless single atoms gather into islands. A gas with a calculated vapour pressure counts as volatile above 1e-4 Pa, a sharp switch that can itself start or stop the growth. Only this cycle's own layers lend their curves, so another cycle on this face may crowd the same fragment differently. A molecule that may lie on top of the layer takes almost no room, so one that evaporates slowly can pile up past a layer. A metal complex's saddle is raised as its reactants are, and any other by the mean of its two sides. There are no hydrogen bonds between unlike species, so NH3 and H2O are hindered too much. In 5678 of our rev-vdW-DF2 calculations of a fragment or a saddle in a layer of another, made after this rule was chosen, the mean rise was 0.52 eV, and 0.80 eV by this rule, whose mean error was 0.50 eV (77% of the rises' mean size). 40% of those layers were of O, CO, Cl or F, and 75% on pure metals. A full layer can jam, since a step's products need their whole size in it, which can give a false lack of growth. Growth can be very sensitive to those sizes: making one residue 7% smaller cut one cycle's a hundredfold, and giving fragments that differ only in H their own sizes, in place of one, moved some onsets by over 200 K, in several functionals alike. The model also assumes that H crowds only H, that bare metal atoms crowd only each other, that a co-reactant's own O, N, halogen, Si, B, Al or Zn species crowd only each other (but for O beside a halide or oxide precursor), and that all the rest crowd each other. In DFT's layers those groups do crowd each other. The assumption stands in for a real layer's defects and for reactions on top of it, so the groups' amounts can add up to more than a real face holds. One further run has a single group. Where a layer was calculated in two cells, and its lone fragment binds more strongly in the wider one than in the narrower, that gain is left out, as is any smaller repulsion."}, "checks_against_measurements": ["This model missed our pass mark against published processes (70% of each outcome right, and temperatures within 50 K, better than guessing their median and 75% in order). So did an earlier version, whose cases guided its changes. It ran at its own doses, on flat faces, and is fitted to no case, but wasn't built blind to any. Growth counted, self-limited or not, at any temperature that the paper tried, unless one foreign solid stayed favoured. The figures are rev-vdW-DF2's. Its new cases are too few for a pass. Of 6 processes that grew the metal, it grew it in 3, but all of those are just old cases with one more dose. In 6 that grew an oxide or a nitride, it grew no metal, but nothing else either. For 7 precursors, its temperatures of decomposition were a mean 219 K from the published ones (42% of the absolute temperature; +162 K with its sign), or 120 K (23%; +40 K) if their carbon can become graphite, against 85 K for guessing their median. Many of the published ones are only upper bounds, and one is disputed. On the old cases, which are no test of the changes, it grew the metal in 19 of the 24 that did (RPBE in 4, and rev-vdW-DF2 in 2 if every adsorbate crowds every other), and wrongly in 3 of the 11 that didn't. It was off by 78 K (16%; +58 K) in 18 lowest reported temperatures of growth, against 47 K for guessing, and by 267 K (50%; +255 K) in 8 of decomposition, or 126 K (24%; +37 K) with graphite, against 86 K. Temperatures outside 50 to 650 °C count as those ends, and without graphite 9 of the 15 precursors didn't decompose below 650 °C. Most of the processes that grew the metal burn the ligands of Ru, Rh or Ir, and none confirms the model's growth from a chloride, or of a silicide or an aluminide.", "The model also missed our pass mark on published processes for Co, Cu, Ni, Pt, W and four nitrides, with no silicide or aluminide among them. They were listed beforehand, but the model was then changed after runs on closely related cycles, and a few weren't calculated. In rev-vdW-DF2 it grew the metal in 13 of 15 that did (7 if every adsorbate crowds every other, and 4 in RPBE), though two of those were only a Cu precursor's own decomposition. The count stayed at 13 until more of nitrogen's steps were added, which made it 14, but that came after these results had been seen, so the gain is no test. It grew the metal in just 2 of 12 more that had been set aside as poorer tests. It grew a conducting nitride in 2 of 10 that did, and only from 450 °C. Of 28 that gave an oxide, another nitride or nothing, it wrongly grew the conductor in 11 (4 with that crowding), and nothing in 14. With O₂ or O₃ as the only co-reactant, all 12 processes of Co, Cu, Ni and W really gave oxides, but it gave the metal in 7. It was off by a mean 122 K (23% of the absolute temperature; +89 K with its sign) in 11 lowest reported temperatures of growth, most of all on the nitrides, against 79 K for guessing their median. In 11 temperatures of decomposition, many only bounds and none on Cu or Ni, it was off by 264 K (51%; +264 K), or 135 K (26%; +84 K) with graphite, against 66 K. Those figures count as 650 °C the 2 that didn't grow below that, and the 7 that didn't decompose (1 with graphite).", "Against the tabulated enthalpies of 26 whole reactions of 12 precursors (halides, carbonyls and RuO₄), for each molecule of precursor, the mean absolute error was 1.57 eV (47% of the mean size) in rev-vdW-DF2, 1.59 (47%) in r²SCAN+rVV10, 1.94 (57%) in optB88-vdW and 1.76 (52%) in RPBE. Every one was too far uphill in every method, so the methods' spread doesn't show this error. VASP repeated three of them in all but RPBE, and was a further 0.05 to 0.36 eV uphill (2% to 13% of the error). In rev-vdW-DF2, 93 differences between them of over 0.3 eV (5.1 on average) were 15% off, and 95% had the right sign. So rev-vdW-DF2 missed our pass mark (0.5 eV and 15%). For 3 that burn two precursors' ligands, the mean absolute error was 5.53 eV (8.9% of the mean size) in rev-vdW-DF2, 4.46 (7.1%) in r²SCAN+rVV10, 5.67 (9.1%) in optB88-vdW and 4.88 (7.8%) in RPBE. So rev-vdW-DF2 missed our pass mark (the same).", "Against 15 barriers of small molecules on Ru, Rh, Ir and NiAl, derived from measurements (three are those of functionals that match molecular beams, one of them RPBE), the mean absolute error was 0.41 eV (46% of the mean size) in rev-vdW-DF2, 0.50 (55%) in r²SCAN+rVV10, 0.35 (39%) in optB88-vdW and 0.16 (18%) in RPBE. On average rev-vdW-DF2 put the 7 from the gas 0.56 eV (77%) too low, the 5 splittings on the surface 0.29 eV (31%) too low and the 3 recombinations 0.28 eV (22%) too high. In rev-vdW-DF2, 29 differences between them of over 0.2 eV (0.87 on average) were 58% off, and 86% had the right sign. So rev-vdW-DF2 missed our pass mark (0.2 eV and 25%, with differences under 50% off and 85% right in sign). RPBE met it. Trends between faces are barely tested. No measured case had a halogen, a precursor or a large ligand, or was on Mo or a silicide.", "Against 9 binding energies of H, O and small molecules on Ru, Rh and Ir, derived from measurements, the mean absolute error was 0.33 eV (29% of the mean size) in rev-vdW-DF2, 0.49 (43%) in r²SCAN+rVV10, 0.33 (29%) in optB88-vdW and 0.29 (25%) in RPBE. In rev-vdW-DF2, all of them were too strong. RPBE's error is mostly that of NH₃ and two alkanes, which it binds too weakly or not at all. In rev-vdW-DF2, 7 differences between them of over 0.2 eV (0.61 on average) were 25% off, and 100% had the right sign. So rev-vdW-DF2 missed our pass mark (0.2 eV and 25%, with differences under 50% off and 85% right in sign). Trends between faces are barely tested. No measured case had a halogen, a precursor or a large ligand, or was on Mo or a compound."], "this_network": {"fragments": 49, "steps": {"with a saddle": 66, "with an estimated top": 2}, "layers": 10}, "how_steps_are_given": "Each functional's list is the reaction energy and the barrier (electronic, in eV), and log10 of the rate constant per second at 200, 300 and 400 °C. All are for the bare face, and count from reactants that lie apart, so crowding changes them. A rate is the constant times each reactant's coverage, and a landing's is for one site at its dose's pressure. The bonds and the prefactor are rev-vdW-DF2's, and the prefactor goes with the electronic barrier at 300 °C. The lists of fastest steps rank only scissions, chosen transfers and desorption, and not additions or most other reverse steps, which may be faster.", "cycle": {"simulation": "rev-vdW-DF2's at 400 °C", "outcome": "no growth of NiAl, with solid C favoured; the co-reactant by itself, from the clean face, goes on depositing its own metal", "route": "A closed route for one unit of film, which doesn't run at any useful rate. It's pieced together from the commonest steps in any of that simulation's cycles, with a preference for taking up a co-reactant and for ordinary by-products.", "net": {"reaction": "3 Al(CH3CH(CH2)CH3)3(g) + Ni(CH2CHCH2)2(g) → NiAl(s) + 2 Al(CH3CH(CH2)CH3)2(CH2CHCH2)(g) + 5 CH3C(CH2)CH3(g) + 5/2 H2(g)", "electronic energy, and free energy at 200, 300 and 400 °C with each gas at 1 bar, in eV": {"rev-vdW-DF2": [1.39, -3.18, -4.0, -4.82], "r²SCAN+rVV10": [1.69, -2.88, -3.7, -4.52], "optB88-vdW": [1.51, -3.06, -3.87, -4.69], "RPBE": [0.66, -3.91, -4.72, -5.54]}, "agreement": "The functionals agree on the sign at 300 °C, where they differ by up to 1.02 eV, or 25% of its mean size.", "by_other_methods": {"about": "Enthalpy at 298 K, partly from measurement. The gases and the solid's free atoms are in each method, in Gaussians, with rev-vdW-DF2's vibrations. The atoms condense by their elements' measured enthalpies of sublimation (CRC Handbook, 2000), and a compound forms from its elements in rev-vdW-DF2. It has no spin–orbit coupling, whose lowering of a heavy atom would put deposition further downhill. No rate or simulation uses it. Against the tabulated enthalpies of 12 reductions of gaseous halides and oxides by H₂, the mean absolute error was 0.46 eV (20% of the mean size) in ωB97M-V, 0.55 (23%) in ωB97M(2) and 0.35 (15%) in CCSD(T). So ωB97M-V missed our pass mark (0.5 eV and 15%). On the 26 reactions by which the slabs' methods were checked, the mean absolute error was 0.72 eV (21% of the mean size) in ωB97M-V, 0.85 (25%) in ωB97M(2) and 0.32 (9.4%) in CCSD(T). On the 3 that burn ligands, the mean absolute error was 1.68 eV (2.7% of the mean size) in ωB97M-V, 1.68 (2.7%) in ωB97M(2) and 0.32 (2.1%) in CCSD(T) (on the 1 that gave a value). No scored case had Rh or Ir. The double hybrid ωB97M(2) can break down on Ni and Co complexes: it gives 4.0 eV for Ni(CO)4 → Ni + 4 CO, over twice CCSD(T)'s 1.9. No scored case had Co.", "enthalpy_at_25_°C_eV": {"CCSD(T)": 1.43, "ωB97M-V": 0.7, "ωB97M(2)": 2.54}}}, "doses": [{"dose": "Ni(CH2CHCH2)2", "sum": "Ni(CH2CHCH2)2(g) + 3 Al* → NiAl(s) + 2 Al(CH2CHCH2)*", "steps": [{"step": "Ni(CH2CHCH2)2(g) → Ni(CH2CHCH2)2*", "rev-vdW-DF2": [-3.7, 0.0, 3.8, 3.8, 3.8], "r²SCAN+rVV10": [-3.99, 0.0, 3.8, 3.8, 3.8], "optB88-vdW": [-3.73, 0.0, 3.8, 3.8, 3.8], "RPBE": [-2.12, 0.0, 3.8, 3.8, 3.8]}, {"step": "Ni(CH2CHCH2)2* → Ni(CH2CHCH2)* + CH2CHCH2*", "rev-vdW-DF2": [-1.14, 0.0, 13.0, 13.1, 13.1], "r²SCAN+rVV10": [-1.11, 0.0, 13.0, 13.1, 13.1], "optB88-vdW": [-1.18, 0.0, 13.0, 13.1, 13.1], "RPBE": [-1.3, 0.0, 13.0, 13.1, 13.1], "bonds_at_the_saddle": "Ni–C 2.76 Å", "log10_prefactor": 13.1}, {"step": "Ni(CH2CHCH2)* → Ni* + CH2CHCH2*", "rev-vdW-DF2": [-0.05, 0.8, 4.7, 6.1, 7.1], "r²SCAN+rVV10": [0.27, 1.09, 1.5, 3.5, 4.9], "optB88-vdW": [-0.21, 0.69, 5.8, 7.1, 7.9], "RPBE": [-0.12, 0.78, 4.9, 6.3, 7.3], "bonds_at_the_saddle": "Ni–C 2.83 Å", "log10_prefactor": 13.1}, {"step": "Al* + CH2CHCH2* → Al(CH2CHCH2)*", "times": "2", "rev-vdW-DF2": [0.86, 1.17, 1.1, 3.4, 4.9], "r²SCAN+rVV10": [0.84, 1.23, 0.4, 2.8, 4.4], "optB88-vdW": [0.92, 1.17, 1.0, 3.3, 4.9], "RPBE": [0.96, 0.96, 3.0, 4.8, 6.1], "bonds_at_the_saddle": "Al–C 2.74 Å", "log10_prefactor": 13.6}, {"step": "Ni* → Ni(s)", "reaction_energy_eV": {"rev-vdW-DF2": 0.21, "r²SCAN+rVV10": -0.05, "optB88-vdW": 0.28, "RPBE": 0.38}}, {"step": "Ni(s) + Al* → NiAl(s)", "reaction_energy_eV": {"rev-vdW-DF2": -0.79, "r²SCAN+rVV10": -0.84, "optB88-vdW": -0.71, "RPBE": -0.78}}]}, {"dose": "Al(CH3CH(CH2)CH3)3", "sum": "3 Al(CH3CH(CH2)CH3)3(g) + 2 Al(CH2CHCH2)* → 2 Al(CH3CH(CH2)CH3)2(CH2CHCH2)(g) + 3 Al* + 5 CH3C(CH2)CH3(g) + 5/2 H2(g)", "steps": [{"step": "Al(CH3CH(CH2)CH3)3(g) → Al(CH3CH(CH2)CH3)3*", "times": "3", "rev-vdW-DF2": [-1.78, 0.0, 4.8, 4.7, 4.7], "r²SCAN+rVV10": [-1.91, 0.0, 4.8, 4.7, 4.7], "optB88-vdW": [-1.93, 0.0, 4.8, 4.7, 4.7], "RPBE": [0.15, 0.15, -3.0, -2.7, -2.4]}, {"step": "Al(CH3CH(CH2)CH3)3* → Al(CH3CH(CH2)CH3)2* + CH3CH(CH2)CH3*", "times": "3", "rev-vdW-DF2": [-0.98, 0.03, 12.3, 12.3, 12.4], "r²SCAN+rVV10": [-1.02, 0.07, 11.8, 12.0, 12.1], "optB88-vdW": [-0.91, 0.02, 12.4, 12.4, 12.5], "RPBE": [-1.28, 0.0, 13.0, 12.9, 12.9], "bonds_at_the_saddle": "Al–C 2.56 Å", "log10_prefactor": 12.6}, {"step": "Al(CH3CH(CH2)CH3)2* → Al(CH3CH(CH2)CH3)* + CH3CH(CH2)CH3*", "times": "3", "rev-vdW-DF2": [-0.84, 0.16, 10.9, 11.2, 11.5], "r²SCAN+rVV10": [-0.83, 0.22, 10.3, 10.7, 11.0], "optB88-vdW": [-0.87, 0.14, 11.2, 11.4, 11.6], "RPBE": [-1.08, 0.1, 11.6, 11.8, 11.9], "bonds_at_the_saddle": "Al–C 2.68 Å", "log10_prefactor": 12.7}, {"step": "Al(CH3CH(CH2)CH3)* → Al* + CH3CH(CH2)CH3*", "rev-vdW-DF2": [-0.28, 0.68, 5.5, 6.7, 7.5], "r²SCAN+rVV10": [-0.34, 0.7, 5.3, 6.5, 7.4], "optB88-vdW": [-0.27, 0.74, 4.9, 6.2, 7.1], "RPBE": [0.06, 1.11, 1.0, 3.0, 4.4], "bonds_at_the_saddle": "Al–C 2.61 Å", "log10_prefactor": 12.7}, {"step": "CH3CH(CH2)CH3* → CH3C(CH2)CH3* + H*", "times": "5", "rev-vdW-DF2": [-0.3, 0.74, 6.1, 7.4, 8.2], "r²SCAN+rVV10": [-0.28, 0.78, 5.7, 7.0, 7.9], "optB88-vdW": [-0.36, 0.73, 6.2, 7.4, 8.3], "RPBE": [-0.08, 0.82, 5.3, 6.7, 7.6], "bonds_at_the_saddle": "C–H 2.00 Å", "log10_prefactor": 13.9}, {"step": "CH3C(CH2)CH3* → CH3C(CH2)CH3(g)", "times": "5", "rev-vdW-DF2": [1.6, 1.6, 0.7, 3.6, 5.6], "r²SCAN+rVV10": [1.68, 1.68, -0.3, 2.8, 4.9], "optB88-vdW": [1.67, 1.67, -0.1, 2.9, 5.0], "RPBE": [0.68, 0.68, 10.4, 11.6, 12.4], "log10_prefactor": 17.6}, {"step": "Al(CH2CHCH2)* → Al* + CH2CHCH2*", "times": "2", "rev-vdW-DF2": [-0.86, 0.3, 10.0, 10.7, 11.2], "r²SCAN+rVV10": [-0.84, 0.39, 9.1, 9.9, 10.5], "optB88-vdW": [-0.92, 0.25, 10.5, 11.2, 11.6], "RPBE": [-0.96, 0.0, 13.0, 13.1, 13.1], "bonds_at_the_saddle": "Al–C 2.74 Å", "log10_prefactor": 13.4}, {"step": "Al(CH3CH(CH2)CH3)* + CH2CHCH2* → Al(CH3CH(CH2)CH3)(CH2CHCH2)*", "times": "2", "rev-vdW-DF2": [0.78, -0.6, 1.8, 3.5], "r²SCAN+rVV10": [0.75, 1.39, -1.4, 1.2, 2.9], "optB88-vdW": [0.82, 1.34, -0.9, 1.5, 3.3], "RPBE": [0.97, 1.45, -2.0, 0.6, 2.5], "bonds_at_the_saddle": "Al–C 2.39 Å", "log10_prefactor": 13.3}, {"step": "Al(CH3CH(CH2)CH3)(CH2CHCH2)* + CH3CH(CH2)CH3* → Al(CH3CH(CH2)CH3)2(CH2CHCH2)*", "times": "2", "rev-vdW-DF2": [0.6, 1.03, 0.8, 2.7, 4.1], "r²SCAN+rVV10": [0.57, 1.09, 0.1, 2.2, 3.6], "optB88-vdW": [0.55, 0.99, 1.2, 3.1, 4.4], "RPBE": [0.96, -2.2, 0.3, 2.0], "bonds_at_the_saddle": "Al–C 2.68 Å", "log10_prefactor": 11.8}, {"step": "Al(CH3CH(CH2)CH3)2(CH2CHCH2)* → Al(CH3CH(CH2)CH3)2(CH2CHCH2)(g)", "times": "2", "rev-vdW-DF2": [3.05, 3.05, -13.4, -7.6, -3.6], "r²SCAN+rVV10": [3.25, 3.25, -15.5, -9.3, -5.1], "optB88-vdW": [3.18, 3.18, -14.8, -8.8, -4.6], "RPBE": [1.13, 1.13, 7.1, 9.3, 10.8], "log10_prefactor": 19.2}, {"step": "2 H* → H2*", "times": "5/2", "rev-vdW-DF2": [1.0, 1.2, 0.7, 2.9, 4.5], "r²SCAN+rVV10": [1.13, 1.35, -0.9, 1.6, 3.4], "optB88-vdW": [1.28, -0.2, 2.2, 3.9], "RPBE": [0.84, 1.16, 1.1, 3.3, 4.8], "bonds_at_the_saddle": "H–H 0.83 Å", "log10_prefactor": 13.5}, {"step": "H2* → H2(g)", "times": "5/2", "rev-vdW-DF2": [0.04, 0.04, 11.3, 11.2, 11.1], "r²SCAN+rVV10": [0.03, 0.03, 11.4, 11.3, 11.2], "optB88-vdW": [0.05, 0.05, 11.2, 11.1, 11.0], "RPBE": [0.0, 0.0, 11.7, 11.5, 11.4], "log10_prefactor": 11.5}]}]}, "competing_reactions": {"fastest_steps_of_each_reactant_and_ligand": {"Ni(CH2CHCH2)2*": [{"step": "Ni(CH2CHCH2)2* → Ni(CH2CHCH2)* + CH2CHCH2*", "values": "as above"}, {"step": "Ni(CH2CHCH2)2* → Ni(CH2CHCH2)(CH2CHCH)* + H*", "rev-vdW-DF2": [-0.74, 0.75, 6.8, 7.9, 8.8], "r²SCAN+rVV10": [-0.78, 0.74, 6.8, 8.0, 8.8], "optB88-vdW": [-0.82, 0.78, 6.5, 7.7, 8.6], "RPBE": [-0.73, 0.81, 6.2, 7.5, 8.4], "bonds_at_the_saddle": "C–H 1.62 Å", "log10_prefactor": 14.5}, {"step": "Ni(CH2CHCH2)2* + H* → Ni(CH2CHCH2)* + CH3CHCH2*", "note": "Its top isn't a converged saddle, but is held where a learned potential's was.", "rev-vdW-DF2": [-0.81, 2.7, 4.7, 6.2], "r²SCAN+rVV10": [-0.76, 1.16, 1.7, 3.9, 5.5], "optB88-vdW": [-0.8, 1.04, 3.0, 5.0, 6.4], "RPBE": [-1.13, 0.86, 4.8, 6.5, 7.7], "log10_prefactor": 14.1}, {"step": "Ni(CH2CHCH2)2* → Ni(CH2CHCH2)2(g)", "rev-vdW-DF2": [3.7, 3.7, -20.7, -13.8, -9.0], "r²SCAN+rVV10": [3.99, 3.99, -23.8, -16.4, -11.2], "optB88-vdW": [3.73, 3.73, -21.1, -14.1, -9.3], "RPBE": [2.12, 2.12, -3.9, 0.1, 2.8], "log10_prefactor": 18.7}], "Al(CH3CH(CH2)CH3)3*": [{"step": "Al(CH3CH(CH2)CH3)3* → Al(CH3CH(CH2)CH3)2* + CH3CH(CH2)CH3*", "values": "as above"}, {"step": "Al(CH3CH(CH2)CH3)3* → Al(CH3CH(CH2)CH3)3(g)", "rev-vdW-DF2": [1.78, 1.78, 0.2, 3.5, 5.8], "r²SCAN+rVV10": [1.91, 1.91, -1.2, 2.4, 4.8], "optB88-vdW": [1.93, 1.93, -1.4, 2.2, 4.6], "RPBE": [-0.15, 0.0, 13.0, 13.1, 13.1], "log10_prefactor": 19.2}], "CH2CHCH2*": [{"step": "CH2CHCH2* → CH2CHCH* + H*", "rev-vdW-DF2": [-0.01, 1.28, 1.6, 3.7, 5.2], "r²SCAN+rVV10": [0.04, 1.34, 1.0, 3.2, 4.8], "optB88-vdW": [-0.06, 1.29, 1.4, 3.6, 5.1], "RPBE": [0.08, 1.29, 1.5, 3.6, 5.1], "bonds_at_the_saddle": "C–H 1.57 Å", "log10_prefactor": 15.0}], "CH3CH(CH2)CH3*": [{"step": "CH3CH(CH2)CH3* → CH3C(CH2)CH3* + H*", "values": "as above"}]}, "the_precursor_alone": {"about": "One dose and purge of the precursor on the clean face at 400 °C, in rev-vdW-DF2's simulation.", "gases_given_off_less_taken_up_per_nm2": {"H2(g)": 5.0, "Ni(CH2CHCH2)2(g)": -3.4, "CH3CHCH2(g)": 0.044}, "left_on_each_nm2": {"Ni*": 5.2, "CHCHCH*": 5.0, "Al(CH2CHCH2)*": 1.9}, "one_of_its_routes": "Ni(CH2CHCH2)2(g) → Ni* + 2 CHCHCH* + 2 H2(g)", "steps": [{"step": "Ni(CH2CHCH2)2(g) → Ni(CH2CHCH2)2*", "values": "as above"}, {"step": "Ni(CH2CHCH2)2* → Ni(CH2CHCH2)* + CH2CHCH2*", "values": "as above"}, {"step": "Ni(CH2CHCH2)* → Ni(CH2CHCH)* + H*", "rev-vdW-DF2": [-0.04, 0.85, 5.7, 7.0, 7.9], "r²SCAN+rVV10": [-0.02, 0.91, 5.0, 6.4, 7.4], "optB88-vdW": [-0.12, 0.84, 5.7, 7.0, 7.9], "RPBE": [-0.03, 0.93, 4.8, 6.2, 7.3], "bonds_at_the_saddle": "C–H 1.66 Å", "log10_prefactor": 14.4}, {"step": "Ni(CH2CHCH)* → Ni* + CH2CHCH*", "rev-vdW-DF2": [-0.01, 0.45, 8.5, 9.3, 9.9], "r²SCAN+rVV10": [0.32, 0.66, 6.3, 7.5, 8.3], "optB88-vdW": [-0.15, 0.37, 9.4, 10.0, 10.5], "RPBE": [-0.01, 0.5, 8.0, 8.9, 9.5], "bonds_at_the_saddle": "Ni–C 2.71 Å", "log10_prefactor": 13.3}, {"step": "CH2CHCH2* → CH2CHCH* + H*", "values": "as above"}, {"step": "CH2CHCH* → CHCHCH* + H*", "times": "2", "rev-vdW-DF2": [-0.62, 0.88, 5.4, 6.9, 7.9], "r²SCAN+rVV10": [-0.79, 0.89, 5.3, 6.8, 7.8], "optB88-vdW": [-0.67, 0.88, 5.5, 6.9, 7.9], "RPBE": [-0.6, 0.88, 5.4, 6.9, 7.9], "bonds_at_the_saddle": "C–H 1.64 Å", "log10_prefactor": 14.6}, {"step": "2 H* → H2*", "times": "2", "values": "as above"}, {"step": "H2* → H2(g)", "times": "2", "values": "as above"}]}, "by_thermodynamics": {"about": "Each reactant's most favourable overall reaction by itself or with the film, whatever its rate, among the calculated solids and this network's gases, by rev-vdW-DF2's free energy at 300 °C.", "Ni(CH2CHCH2)2": {"reaction": "3/2 NiAl(s) + Ni(CH2CHCH2)2(g) → 1/2 Ni5Al3(s) + 7/2 C(s) + 5/2 CH4(g)", "electronic energy, and free energy at 200, 300 and 400 °C with each gas at 1 bar, in eV": {"rev-vdW-DF2": [-4.17, -4.91, -5.05, -5.19], "r²SCAN+rVV10": [-4.21, -4.95, -5.09, -5.23], "optB88-vdW": [-4.21, -4.95, -5.1, -5.23], "RPBE": [-3.55, -4.29, -4.43, -4.57]}, "agreement": "The functionals agree on the sign at 300 °C, where they differ by up to 0.67 eV, or 14% of its mean size."}, "Al(CH3CH(CH2)CH3)3": {"reaction": "2 NiAl(s) + Al(CH3CH(CH2)CH3)3(g) → Ni2Al3(s) + 21/4 C(s) + 27/4 CH4(g)", "electronic energy, and free energy at 200, 300 and 400 °C with each gas at 1 bar, in eV": {"rev-vdW-DF2": [-3.13, -6.94, -7.64, -8.32], "r²SCAN+rVV10": [-3.15, -6.96, -7.66, -8.35], "optB88-vdW": [-3.13, -6.94, -7.64, -8.32], "RPBE": [-3.36, -7.17, -7.88, -8.56]}, "agreement": "The functionals agree on the sign at 300 °C, where they differ by up to 0.24 eV, or 3% of its mean size."}}, "decomposition_in_the_gas": {"method": "Single points in Gaussian bases in our DFT code, on PBE0-D3(BJ) structures, for the single steps that a search with the learned potential OrbMol-v2 found likeliest. Saddles have transition-state theory's rates, and bonds that break without one a ceiling, from rejoining at every collision. The rates are for 10 Pa of the vapour in 100 Pa of N2, and are forward ones alone, so less is lost where the products rejoin. Surfaces, chains and routes of several steps aren't counted, and can be far faster. Against 5 measured rates of silanes' and aluminium alkyls' eliminations at high pressure, the rates were off by a mean factor of 18.1 in ωB97M-V, 19.8 in PBE0-D3(BJ) and 86.0 in r²SCAN-D4. As free-energy barriers, in ωB97M-V, 8 differences between them of over 0.2 eV (0.68 on average) were 29% off, and 100% had the right sign. So ωB97M-V missed our pass mark (tenfold, with differences under 50% off and 85% right in sign). No transition metal's rate was checked, nor the slowing at low pressure. These rates aren't in the simulation.", "Ni(CH2CHCH2)2": {"fastest_at_400_°C": "Ni(CH2CHCH2)2 → Ni + CH2CHCH2CH2CHCH2", "doubts": ["Some of these results are doubtful; see the notes after them."], "log10 of a ceiling on the calculated channels' forward rate per second at 200, 300 and 400 °C": {"ωB97M-V": [-9.1, -4.5, -1.2], "PBE0-D3(BJ)": [-11.0, -6.0, -2.5], "r²SCAN-D4": [-18.6, -11.8, -7.0], "ωB97M(2)": [-25.7, -17.7, -12.1], "CCSD(T)": [-18.4, -12.1, -7.7]}, "notes_on_the_results": {"doubts": ["The fastest channel, Ni(CH2CHCH2)2 → Ni + CH2CHCH2CH2CHCH2, needs a change of spin, so its real rate may be lower by many powers of ten.", "ωB97M-V's energy of Ni(CH2CHCH2)2 → Ni + CH2CHCH2CH2CHCH2 is 84 kJ/mol below CCSD(T)'s 334 (both electronic), so the main value is unsure.", "The energy of Ni(CH2CHCH2)2 → Ni + CH2CHCH2CH2CHCH2 by ωB97M(2) lies 66 kJ/mol outside the other functionals' 250 to 357 (all electronic). Either side may be wrong."]}}, "Al(CH3CH(CH2)CH3)3": {"fastest_at_400_°C": "Al(CH3CH(CH2)CH3)3 → AlH(CH3CH(CH2)CH3)2 + CH3C(CH2)CH3", "doubts": ["Some of these results are doubtful; see the notes after them."], "log10 of the calculated channels' forward rate per second at 200, 300 and 400 °C": {"ωB97M-V": [1.4, 3.6, 5.1], "PBE0-D3(BJ)": [2.2, 4.3, 5.7], "r²SCAN-D4": [3.6, 5.4, 6.4], "ωB97M(2)": [1.1, 3.3, 4.9], "CCSD(T)": [1.1, 3.3, 4.9]}, "notes_on_the_results": {"doubts": ["This molecule is one of the check's. At 140 °C and high pressure, ωB97M-V's rate for single molecules is 280 times too fast."]}}}}, "simulated_growth": {"about": "Simulated every 25 °C. Growth is the metal's atoms a nm² in the last cycle, and counts from 0.15. It's unlimited, as in chemical vapour deposition, if it's over 30 or if a dose of the precursor by itself still deposits over a quarter as much after 200 to 1,900 s of it, on the shared steps, which lack any traps or routes that this cycle's add. That deposit may then still be changing, by tenfold or more. What one reactant deposits otherwise is named at about that share, and etching is a net loss of the metal. Such rates assume an endless supply of gas. Self-limited growth needn't be saturated, since the cycle may clear the residues that stop a reactant by itself. A window is where growth is self-limited, the metal's share of the deposit is within 9 at.% of the film's, the precursor doesn't go on depositing with its residues, and no foreign solid is named. One is named only if it's favoured at the end of every dose (in unlimited growth, of the precursor's), among the elements and the incomplete set of compounds, nearly all binary, that were calculated. The face also has to hold over one atom a nm² of each of its foreign elements, even if only in whole ligands, so a solid may be favoured within a window too. Of several, the one that gains most for each of its atoms is named, though another may be more stable. Where the cycles swing, and no solid passes that test in all of them, one that passes it in over half of them is named. All four functionals put every checked deposition from a halide, a carbonyl or RuO4 too far uphill, by about half of its enthalpy's mean size, so a lack of growth, or etching, may be false even where they agree.", "doubt": "Any metal from the precursor by itself grows at this compound face's rates, though it would soon cover the face, so such growth may be false. The precursor's carbon has no sink in the model's main runs, so any that stays shuts the face, and limits the growth by assumption. A lack of deposition by the precursor alone, or a window's upper end, is therefore no sign that it's stable. In the other limit, if its carbon can also become graphite with no barrier, which may be too easy, the precursor alone first goes on depositing at 575 °C in rev-vdW-DF2. Only bare C atoms and chains become graphite, so any other fragments can jam the face, and delay that by over 100 K. ", "rev-vdW-DF2": {"outcomes": {"50 to 75 °C": "no growth of NiAl; the co-reactant by itself, from the clean face, goes on depositing its own metal", "100 to 500 °C": "no growth of NiAl, with solid C favoured; the co-reactant by itself, from the clean face, goes on depositing its own metal", "525 °C": "the cycles deposit an excess of the co-reactant's metal, with solid C favoured; the co-reactant by itself, from the clean face, goes on depositing its own metal", "550 °C": "growth, off the film's composition, with solid C favoured; the co-reactant by itself, from the clean face, goes on depositing its own metal", "575 to 600 °C": "the cycles deposit an excess of the co-reactant's metal, off the film's composition, with solid C favoured; the co-reactant by itself, from the clean face, goes on depositing its own metal", "625 to 650 °C": "unlimited growth, off the film's composition, with solid C favoured; the co-reactant by itself, from the clean face, goes on depositing its own metal"}, "°C": [100, 150, 200, 250, 300, 350, 400], "Ni in a cycle": [0, 0, 0, 0.005, 0, 0, 0], "Al in a cycle": [0, 0, 0, 0.0053, 0, 0.0096, 0], "Ni from the precursor alone, with no sink for its carbon": [0, 0, 0, 0, 0, 0, 0], "Ni from the precursor alone, if its residues can form solids, and its carbon graphite, with no barrier": [0, 0, 0, 0, 0, 0, 0], "atoms from Al(CH3CH(CH2)CH3)3 alone, in one dose after a long exposure of the clean face": [43, 180, 280, 440, 960, 10000, 45000], "still_changing_in_the_last_cycle": "275 °C", "earlier_cycles_that_did_grow_where_the_last_doesn't,_if_ten_or_more": {"300 °C": 13}, "C left in broken ligands by its first dose": [14, 14, 14, 14, 15, 15, 15], "at_400_°C_where_the_cycles_give_no_growth": {"left_on_each_nm2": {"CHCHCH*": 5.3, "Al*": 4.4, "Al(CH3CH(CH2)CH3)*": 3.1}, "most_limiting_step": "None was found within a few cycles, but making CHCHCH* → C2H2* + CH* ten times faster both ways helps later. Over the last 20 of 200 more cycles the mean growth is 0.00035 with that haste, and 0.00011 without. No other step was followed so long."}}, "r²SCAN+rVV10": {"outcomes": {"50 °C": "growth; the co-reactant by itself, from the clean face, goes on depositing its own metal", "75 °C": "no growth of NiAl; the co-reactant by itself, from the clean face, goes on depositing its own metal", "100 to 550 °C": "no growth of NiAl, with solid C favoured; the co-reactant by itself, from the clean face, goes on depositing its own metal", "575 °C": "the cycles deposit an excess of the co-reactant's metal, with solid C favoured; the co-reactant by itself, from the clean face, goes on depositing its own metal", "600 °C": "growth, off the film's composition, with solid C favoured; the co-reactant by itself, from the clean face, goes on depositing its own metal", "625 to 650 °C": "the cycles deposit an excess of the co-reactant's metal, off the film's composition, with solid C favoured; the co-reactant by itself, from the clean face, goes on depositing its own metal"}, "°C": [100, 150, 200, 250, 300, 350, 400], "Ni in a cycle": [0, 0, 0, 0, 0, 0, 0], "Al in a cycle": [0, 0, 0, 0, 0.0062, 0.0079, 0], "Ni from the precursor alone, with no sink for its carbon": [0, 0, 0, 0, 0, 0, 0], "Ni from the precursor alone, if its residues can form solids, and its carbon graphite, with no barrier": [0, 0, 0, 0, 0, 0, 0], "atoms from Al(CH3CH(CH2)CH3)3 alone, in one dose after a long exposure of the clean face": [26, 110, 490, 620, 1500, 3300, 37000], "still_changing_in_the_last_cycle": "225 to 250, 350 and 500 to 525 °C", "earlier_cycles_that_did_grow_where_the_last_doesn't,_if_ten_or_more": {"275 °C": 16}, "C left in broken ligands by its first dose": [11, 14, 14, 15, 15, 15, 16]}, "optB88-vdW": {"outcomes": {"50 to 75 °C": "no growth of NiAl; the co-reactant by itself, from the clean face, goes on depositing its own metal", "100 to 475 °C": "no growth of NiAl, with solid C favoured; the co-reactant by itself, from the clean face, goes on depositing its own metal", "500 to 550 °C": "the equations couldn't be integrated", "575 to 600 °C": "unlimited growth, off the film's composition, with solid C favoured; the co-reactant by itself, from the clean face, goes on depositing its own metal", "625 to 650 °C": "unlimited growth, off the film's composition, with solid C favoured; the co-reactant by itself, from the clean face, goes on depositing its own metal; the precursor by itself deposits more if its residues can form Ni3C (which is unstable to its elements at 300 °C, and so stands for an impure film)"}, "°C": [100, 150, 200, 250, 300, 350, 400], "Ni in a cycle": [0, 0, 0, 0.018, 0, 0, 0], "Al in a cycle": [0, 0, 0, 0.018, 0.008, 0, 0], "Ni from the precursor alone, with no sink for its carbon": [0, 0, 0, 0, 0, 0, 0], "Ni from the precursor alone, if its residues can form solids, and its carbon graphite, with no barrier": [0, 0, 0, 0, 0, 0, 0], "atoms from Al(CH3CH(CH2)CH3)3 alone, in one dose after a long exposure of the clean face": [27, 210, 240, 440, 1000, 4900, 28000], "still_changing_in_the_last_cycle": "275, 325 and 475 °C", "earlier_cycles_that_did_grow_where_the_last_doesn't,_if_ten_or_more": {"300 °C": 18}, "C left in broken ligands by its first dose": [13, 14, 14, 15, 15, 15, 16], "at_400_°C_where_the_cycles_give_no_growth": {"left_on_each_nm2": {"CHCHCH*": 5.4, "Al*": 4.2, "Al(CH3CH(CH2)CH3)*": 3.1}, "most_limiting_step": "None was found within a few cycles, but making CHCHCH* → C2H2* + CH* ten times faster both ways helps later. Over the last 20 of 200 more cycles the mean growth is 0.00085 with that haste, and 0.00021 without. No other step was followed so long."}}, "RPBE": {"outcomes": {"50 to 125 °C": "no growth of NiAl", "150 to 325 °C": "no growth of NiAl, with solid C favoured", "350 to 550 °C": "no growth of NiAl, with solid C favoured; the co-reactant by itself, from the clean face, goes on depositing its own metal", "575 °C": "unlimited growth, off the film's composition, with solid C favoured; the co-reactant by itself, from the clean face, goes on depositing its own metal", "600 °C": "unlimited growth, with solid C favoured; the co-reactant by itself, from the clean face, goes on depositing its own metal", "625 °C": "unlimited growth, off the film's composition, with solid C favoured; the co-reactant by itself, from the clean face, goes on depositing its own metal; the precursor by itself deposits more if its residues can form Ni3C (which is unstable to its elements at 300 °C, and so stands for an impure film)", "650 °C": "unlimited growth, off the film's composition, with solid C favoured; the co-reactant by itself, from the clean face, goes on depositing its own metal"}, "°C": [100, 150, 200, 250, 300, 350, 400], "Ni in a cycle": [0, 0, 0, 0, 0, 0, 0], "Al in a cycle": [0, 0, 0, 0, 0, 0, 0], "Ni from the precursor alone, with no sink for its carbon": [0, 0, 0, 0, 0, 0, 0], "Ni from the precursor alone, if its residues can form solids, and its carbon graphite, with no barrier": [0, 0, 0, 0, 0, 0, 0], "atoms from Al(CH3CH(CH2)CH3)3 alone, in one dose after a long exposure of the clean face": [0.0054, 0, 0.017, 0.012, 0.12, 0.16, 0.2], "still_changing_in_the_last_cycle": "500 °C", "where_the_layer_swings_from_cycle_to_cycle_so_that_the_last_ones'_mean_is_given": "525 °C", "C left in broken ligands by its first dose": [12, 12, 12, 12, 12, 12, 12], "at_400_°C_where_the_cycles_give_no_growth": {"left_on_each_nm2": {"CHCHCH*": 4.0, "Ni*": 2.6, "Al*": 0.38}, "most_limiting_step": "None was confirmed. Making CH2CHCH2* → CH2CHCH* + H* ten times faster both ways raises the growth a few cycles later from 6.1e-05 to 0.00032, the most of 8 tried that pile up no residue, but that gain fades. Over the last 20 of 200 more cycles the mean growth is 6.3e-05 with that haste, and 5.6e-05 without. No other step was followed so long."}}, "rev-vdW-DF2, if every adsorbate crowds every other": {"50 to 100 °C": "no growth of NiAl; the co-reactant by itself, from the clean face, goes on depositing its own metal", "125 to 525 °C": "no growth of NiAl, with solid C favoured; the co-reactant by itself, from the clean face, goes on depositing its own metal", "550 to 650 °C": "unlimited growth, off the film's composition, with solid C favoured; the co-reactant by itself, from the clean face, goes on depositing its own metal"}}, "one_simulated_cycle": {"about": "Cycle 100 of rev-vdW-DF2's simulation at 400 °C, on each nm². Only the largest amounts are given.", "doses": [{"dose": "Ni(CH2CHCH2)2", "gases_given_off_less_taken_up": {}, "left_after_its_purge": {"CHCHCH*": 5.3, "Al*": 4.3, "Al(CH3CH(CH2)CH3)*": 3.1}, "change_in_solids": {}}, {"dose": "Al(CH3CH(CH2)CH3)3", "gases_given_off_less_taken_up": {"CH3C(CH2)CH3(g)": 0.011, "H2(g)": 0.0055}, "left_after_its_purge": {"CHCHCH*": 5.3, "Al*": 4.4, "Al(CH3CH(CH2)CH3)*": 3.1}, "change_in_solids": {}}]}, "simulated_window_up_to_400_°C": {"rev-vdW-DF2": "none", "r²SCAN+rVV10": "none", "optB88-vdW": "none", "RPBE": "none", "agreement": "No functional has one.", "rev-vdW-DF2, if every adsorbate crowds every other": "none"}}